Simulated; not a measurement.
{"formula": "PdGeS3", "space_group": "C2/m", "property": "point defect", "of": {"defect": "interstitial Pd"}, "method": {"name": "r²SCAN+rVV10 supercell at one k-point, searched from several starting structures in PBEsol, corrected for its size, and set against HSE06's band edges", "program": "VASP 6.6.1, with our DFT code for the band edges and the permittivity, and pydefect 0.10.1 for the correction", "known_error": "This sort of defect wasn't checked systematically, but donors' levels deeper than 0.1 eV were 0.4 eV from measured ones on average, and anion vacancies' 0.6 eV; formation energies were 0.5 eV off for Schottky and Frenkel pairs, nearly all in halides, and a like calculation of neutral oxygen vacancies was 0.8 eV off."}, "notes": ["Charges from +4 to 0 were calculated, in a supercell of 50 atoms whose images lie 9.9 Å apart. There, at one mean-value k-point, away from Γ, VASP relaxed 14 defect structures with PBEsol, and then, with r²SCAN+rVV10, the best at each charge that the defect held. A relaxation stops, often at its first step in the second functional, once it is predicted to gain under 4 meV more in the first or 8 meV in the second, and that gain is counted. One that runs out of steps may have up to 50 meV left. The size correction (after Kumagai and Oba) uses a static permittivity of 5.9 to 11.2 by axis.", "The remaining notes are on the crystal's structure and ground state.", "The gap in r²SCAN+rVV10 is typically 20 to 30% too narrow, by our tests."], "caution": "Some of these results are doubtful; see the notes after them.", "values": {"host_band_gap_eV": 2.23, "stable_charges": [2, 1, 0], "further_charges_may_be_stable": true, "transition_levels": [{"charges": "+2/+1", "above_valence_band_eV": 0.32, "below_conduction_band_eV": 1.91}, {"charges": "+1/0", "above_valence_band_eV": 1.0, "below_conduction_band_eV": 1.23}], "formation_energy_with_fermi_level_at_valence_band_top_eV": {"+2": -0.06, "+1": 0.26, "0": 1.26}, "formation_energy_with_fermi_level_in_mid_gap_eV": 1.26, "growth_for_these_energies": {"favours_the_defect": "most", "chemical_potentials_from_elements_at_0_K_eV": {"Pd": -0.64}, "in_equilibrium_with": ["solid PdS from the Materials Project", "solid PdGeS (structure by analogy)"]}, "opposite_growth": {"chemical_potentials_from_elements_at_0_K_eV": {"Pd": -0.86}, "in_equilibrium_with": ["solid GeS₂ from the Materials Project", "solid PdS₂ from the Materials Project"], "adds_to_formation_energy_eV": 0.23}, "unpaired_electrons": {"+2": 0, "+1": 1, "0": 0}, "capture_of_a_carrier": {"charge_before": 1, "captures": "electron", "zero_phonon_line_eV": 1.23, "relaxation_energy_eV": 0.27, "mean_phonon_energy_meV": null, "huang_rhys_factor": null, "classical_barrier_to_nonradiative_capture_eV": null, "emission_peak_if_radiative_eV": 0.96, "emission_width_at_300_K_eV": 0.28}}, "structure": {"cell": {"a": 14.185, "b": 3.462, "c": 9.102, "beta": 106.76}, "sites": [["Pd", "4i", 0.1137, 0, 0.4724], ["Ge", "4i", 0.4145, 0, 0.1917], ["S", "4i", 0.1289, 0, 0.9679], ["S", "4i", 0.3227, 0, 0.3543], ["S", "4i", 0.4221, 0, 0.7073]], "relaxed_in": "r²SCAN+rVV10", "starting_structure": "a calculated one from the Materials Project"}, "ground_state": {"method": "r²SCAN+rVV10", "program": "our DFT code", "energy_above_hull_meV_per_atom": 0, "magnetic_order": "none"}, "notes_on_the_results": {"notes": ["Aligned by the mean electrostatic potential, HSE06's valence-band top lies 0.54 eV below r²SCAN+rVV10's, and its conduction-band bottom 0.36 eV above r²SCAN+rVV10's, whose gap is 1.32 eV with the supercell's settings. Unless it is said below, a deep level stays put while those edges move, so its depth changes by that edge's shift.", "At a charge of +2, it has 6 S at 2.40 to 2.75 Å. At a charge of +1, with one unpaired electron and 57% of the atoms' spin on one Pd, it has 6 S at 2.45 to 2.69 Å. At a charge of 0, it has 4 S at 2.30 to 2.46 Å.", "From its element at 0 K, whatever else that would form, it costs 0.63 eV less.", "At a charge of +1 the defect can capture an electron from the conduction-band bottom, which frees 1.23 eV. The atoms then rearrange, by 20.1 amu^½ Å in mass-weighted distance, and give 0.27 eV to phonons, so the emission peaks at 0.96 eV. Of that relaxation, 0.02 eV is the correction for the cell's size, mostly for the ions' polarisation beyond it. The motion and its forces are only those within the cell. An atom moves by 1.5 Å or more, so that distance is too long if a like site lies nearer. By the forces that set off that motion, the phonons' mean energy is 16 meV, and so the Huang–Rhys factor is 17. That makes the band 0.15 eV wide at half its height in the cold, and 0.28 eV at 300 K. The two states' parabolas cross 0.86 eV up, which is the classical barrier to capture without light. Any error in HSE06's gap passes into these energies. One pair of parabolas doesn't describe so long a move, so the phonons' energy, the Huang–Rhys factor and the barrier can't be trusted. In our tests in GaN, this method's emission peaks were 0.15 to 0.9 eV too low.", "Where Pd has a partly filled d or f shell, its levels are less sure, since r²SCAN misplaces such a shell. No run was made at a negative charge, since the search stops where PBEsol shows no level of the defect's own for more electrons, so such a state isn't ruled out.", "These numbers aren't settled, and are only for information. With the Fermi level at the valence-band top, the formation energy came out at 0.83 eV at a charge of +3.", "With the Fermi level at the valence-band top, the formation energy is 2.04 eV at a charge of +4. By these runs that charge is never stable, and in a larger cell the defect may not keep it.", "With the Fermi level less than 0.03 eV above the valence-band top its energy is below zero, so it would form until it had pushed the Fermi level back.", "The level (+2/+1) lies inside r²SCAN's own valence band, and would leave the gap if it moved with that edge to HSE06's. Each charge's spin was chosen in PBEsol, at a k-point that splits degenerate levels, so a higher one may be the true one. Only its likeliest places were calculated, so a lower one may have been missed. Only the nearest neighbours are listed, so longer bonds may be left out."]}, "run_times": {"this_property": ["Our DFT code, r²SCAN single point, 2 runs (10 atoms): 12 s (60 k-points) and 22 s (225 k-points) on 4 vCPUs (AMD EPYC).", "Our DFT code, r²SCAN single point with band energies (10 atoms, 60 k-points, bands at 104 k-points): 7 s on 16 vCPUs (AMD EPYC).", "Our DFT code, r²SCAN single point with band energies, 3 runs (10 atoms): from 9 s (96 k-points, bands at 4 k-points) to 12 s (60 k-points, bands at 52 k-points) on 4 vCPUs (AMD EPYC), summing to 33 s.", "Our DFT code, HSE06 single point with band energies (10 atoms, 81 k-points, bands at 5 k-points): 1.8 min on 16 vCPUs (AMD EPYC).", "Our DFT code, r²SCAN DFPT Γ-point phonons, permittivity and Born charges with their ground state (10 atoms, 81 k-points, 192-point k-mesh for the density and further k-points of its own for the field's response): 65 s on 16 vCPUs (AMD EPYC).", "pydefect, finite-size charge corrections, 17 runs: 2 to 4 s each on 4 vCPUs, summing to 49 s.", "Its runs, timed or not, include those on the perfect crystal, and any on an element, but not those behind its hull of competing phases."]}}